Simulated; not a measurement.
{"film": "densified amorphous SiO₂", "guest": "Ir", "charge": "0", "method": "Plane-wave PAW DFT in our DFT code, at Γ, in fixed periodic cells with one added atom of the guest. Many starts were proposed by a learned potential, and r²SCAN found every structure here, with a cutoff of 330 eV, coarse grids and a held total spin. Energies are single points at those structures, with a free spin and the program's search for lower electronic states, in r²SCAN, r²SCAN+rVV10 and PBEsol at 570 eV, and in HSE06 and DD-PBE0 at 510 eV. (The cutoffs are smooth, and the program's warnings quote their upper ends, 10% higher.) Another method may prefer another site, spin or path than r²SCAN's. DD-PBE0 is PBE0 with 1/ε∞ of exact exchange, here 0.43. A full shell with a wide gap was tested for a magnetic state only in r²SCAN. There is no spin–orbit coupling, and no thermal or zero-point term. A cell's highest filled and lowest empty Kohn–Sham levels are given where they lie at the guest, shifted for its images, which can put them outside the gap.", "cells": "The film is modelled by 5 periodic cells, with no surface, which were chosen from 12 for a low energy and a wide gap. Each was built from chosen groups, with no dangling bond, by Wooten, Winer and Weaire's bond switching on our own rough springs, at a chosen 2.7 g/cm³, so its chemistry is assumed, and a deposited film has more defects. The learned potential PET-MAD-S 1.6 then relaxed each, with or without a brief anneal, and kept whichever of 40 or more local disturbances lowered it, and r²SCAN+rVV10 relaxed it to zero stress. This record uses 2 of them.", "check_against_measurements": "This film and charge haven't been checked. In the method's main check, which it missed, singly charged ions' barriers in SiO₂ and As₂Se₃ were about a quarter too low. Six looser comparisons were from 56% too low to 31% too high, and four disputed or doubtful measurements were missed by factors of 2 to 9.", "known_errors": "Cells' barriers scatter by a median 21% of their mean. A missed chain leaves a barrier too high, and a missed site too low. Searched twice as hard from another seed, 11 barriers under 2.8 eV moved by a mean of 7% (37% at worst). Higher ones are usually too high: 11 moved by a mean of 12% (39% at worst), mostly downwards. The RPA, at r²SCAN's structures, differed from 113 full shells' barriers by a mean of 4%, and VASP's r²SCAN from 14 barriers by 1%. In cells four times as large, 9 barriers at charge +1 moved by a mean of 1.4%, and 3 other saddles weren't found again. Real films have rarer and deeper traps, and other defects, than a few small cells do.", "film_alone": {"atoms_in_a_cell": {"Si": 40, "O": 80}, "density_g_per_cm3": 2.57, "r²SCAN_permittivity_at_Γ_as_a_median_of_three_cells": {"static": 4.32, "optical": 2.33}, "gap_at_Γ_eV": {"r²SCAN": 6.37, "r²SCAN+rVV10": 6.26, "PBEsol": 5.62, "HSE06": 7.54, "DD-PBE0": 10.23}}, "definitions": "A cell's barrier is the highest top on the lowest chain of hops found that takes the guest from its lowest site to a site at least 10 Å away, and counts from the lowest site. The search, in r²SCAN, pulled the guest from the low sites in many directions, ran elastic bands between some of them, converged the saddles that mattered, and relaxed to both sides of each. The other methods were run only at the first site and r²SCAN's one or two highest tops, so they can miss their own highest. It's that atom's own barrier, with no field and no other defect. The charge is the whole cell's, and the barrier has no correction for its images. The film's strain energy is that of its atoms as they stand, with the guest taken away, over the untouched film. Its lasting change compares the last site with the first, each emptied and relaxed. Two of the film's atoms count as bonded up to 0.33 Å over their covalent radii's sum, unless both are Si, Ge, B or P and they share two or more N, O or C neighbours. A bond is listed as broken or made only if their distance also changes by over 0.5 Å, and a metal's contacts with metals, Si or Ge aren't listed.", "this_charge's_mean_energy_over_the_stablest_at_mid-gap_eV": {"r²SCAN": 0.0, "HSE06": 0.0}, "mean_barrier_eV": {"r²SCAN": 2.04, "r²SCAN+rVV10": 2.04, "PBEsol": 1.86, "HSE06": 2.0, "DD-PBE0": 2.09}, "methods_spread_percent_of_r²SCAN's": 11, "methods_agree_on_the_cells'_order": true, "rates": {"about": "log₁₀ of the rate a second of such a move, from each method's mean barrier, with an assumed prefactor of 10¹³ a second, no field, and the film and the charge unchanged. An error of 0.2 eV is 1.5 powers of ten at 400 °C.", "100 °C": {"r²SCAN": -14.6, "r²SCAN+rVV10": -14.6, "PBEsol": -12.1, "HSE06": -14.0, "DD-PBE0": -15.2, "r²SCAN's_slowest_and_fastest_cells": [-14.8, -14.3]}, "400 °C": {"r²SCAN": -2.3, "r²SCAN+rVV10": -2.3, "PBEsol": -0.9, "HSE06": -2.0, "DD-PBE0": -2.6, "r²SCAN's_slowest_and_fastest_cells": [-2.4, -2.2]}}, "by_cell": {"cell 1": {"search": "14 paths that a learned potential proposed, 746 pulls (30 of them drawing together atoms of the film that had lost a bond) and 31 bands met 209 sites and 85 converged saddles, in 17,417 force calls, of which the last 3,956 gained little or nothing.", "barrier_eV": {"r²SCAN": 2.02, "r²SCAN+rVV10": 2.03, "PBEsol": 1.8, "HSE06": 1.96, "DD-PBE0": 2.07}, "r²SCAN": {"lowest_site": {"film's_bonds_changed": {"broken": {"Si–O": 1}}, "neighbours_Å": "O 1.94, Si 2.25, O 2.37, O 2.42, O 2.56", "guest's_Bader_charge_e": -0.05, "cell's_moment_μB": 1.0, "guest's_Hirshfeld_moment_μB": 0.86, "highest_filled_level": {"over_the_film's_valence_edge_eV": 2.91, "share_on_the_guest": 0.73}, "lowest_empty_level": {"over_the_film's_valence_edge_eV": 4.43, "share_on_the_guest": 0.77}, "film's_strain_energy_eV": 5.6, "atoms_within_3.6_Å_of_the_guest_xyz": "O -0.21 0.41 -1.89; Si 2.12 -0.69 0.25; O -2.25 0.72 0.22; O -1.00 -0.31 2.18; O 1.04 2.15 0.93; Si -2.53 -0.07 1.62; Si 0.94 0.20 -2.98; O 2.74 0.23 1.52; O -1.00 3.01 -0.48; O 2.25 -2.26 0.66; O -1.22 -3.09 0.34; Si -2.41 2.32 -0.16; Si 0.51 3.36 -0.05; Si 2.43 1.79 1.73; O 1.15 -1.23 3.07; O 3.39 -0.48 -0.82; O 1.50 -1.33 -2.92"}, "highest_top": {"distance_from_the_lowest_site_Å": 11.6, "film's_bonds_changed_since_then": {"broken": {"Si–O": 1}, "made": {"Si–O": 1}}, "neighbours_Å": "O 1.97, Si 2.23, O 2.42, O 2.45, Si 2.54", "guest's_Bader_charge_e": -0.16, "cell's_moment_μB": 1.0, "guest's_Hirshfeld_moment_μB": 0.86, "highest_filled_level": {"over_the_film's_valence_edge_eV": 2.89, "share_on_the_guest": 0.79}, "lowest_empty_level": {"over_the_film's_valence_edge_eV": 4.62, "share_on_the_guest": 0.78}, "film's_strain_energy_eV": 4.99, "atoms_within_3.6_Å_of_the_guest_xyz": "O -1.27 1.50 -0.06; Si -2.10 -0.62 0.47; O 0.32 -1.89 -1.48; O 0.76 -2.07 1.08; Si -0.35 -2.52 -0.09; Si -0.53 2.90 -0.16; O -1.93 -2.26 0.22; O 0.77 2.80 0.84; O -2.24 -0.35 2.07; O 2.90 1.77 -0.42; O 0.13 0.28 -3.41; O -2.16 -1.11 -2.46; O -3.46 0.02 -0.21; O 0.01 3.09 -1.68"}, "hops": [{"top_eV": 1.59, "neighbours_at_the_top_Å": "O 1.97, O 2.01, Si 2.28, Si 2.48", "next_site_eV": 0.71, "neighbours_there_Å": "O 1.96, Si 2.20, O 2.55", "guest_moves_Å": 1.8, "film's_largest_move_Å": 2.0, "lesser_sites_passed": 4}, {"top_eV": 1.56, "neighbours_at_the_top_Å": "O 2.04, O 2.05, Si 2.39, Si 2.43, O 2.63", "next_site_eV": 0.8, "neighbours_there_Å": "O 1.87, O 2.04, Si 2.19", "guest_moves_Å": 2.1, "film's_largest_move_Å": 1.1}, {"top_eV": 1.79, "neighbours_at_the_top_Å": "O 1.94, Si 2.19, O 2.40, O 2.41", "next_site_eV": 1.23, "neighbours_there_Å": "O 1.92, O 2.11, Si 2.21, O 2.65", "guest_moves_Å": 2.8, "film's_largest_move_Å": 0.8, "lesser_sites_passed": 4}, {"top_eV": 1.77, "neighbours_at_the_top_Å": "O 1.99, O 2.17, O 2.34, Si 2.43", "next_site_eV": 0.74, "neighbours_there_Å": "O 1.90, O 2.17, Si 2.23, O 2.60", "guest_moves_Å": 2.5, "film's_largest_move_Å": 1.2, "lesser_sites_passed": 1}, {"top_eV": 1.73, "top_is": "a site with next to no barrier beside it", "neighbours_at_the_top_Å": "O 2.03, O 2.12, Si 2.27, O 2.65", "next_site_eV": 0.87, "neighbours_there_Å": "O 1.94, O 2.10, Si 2.22, O 2.52", "guest_moves_Å": 2.0, "film's_largest_move_Å": 0.8, "lesser_sites_passed": 2}, {"top_eV": 2.02, "neighbours_at_the_top_Å": "O 1.97, Si 2.23, O 2.42, O 2.45, Si 2.54", "next_site_eV": 1.23, "neighbours_there_Å": "O 1.93, O 2.09, Si 2.22, Si 2.84", "guest_moves_Å": 3.1, "film's_largest_move_Å": 1.1, "lesser_sites_passed": 3}], "film's_bonds_changed_at_the_end": {"broken": {"Si–O": 1}, "made": {"Si–O": 1}}, "lasting_change_in_the_film_eV": 0.0}}, "cell 2": {"search": "190 pulls and 14 bands met 109 sites and 17 converged saddles, in 6,759 force calls, of which the last 4,132 gained little or nothing.", "barrier_eV": {"r²SCAN": 2.06, "r²SCAN+rVV10": 2.05, "PBEsol": 1.91, "HSE06": 2.04, "DD-PBE0": 2.11}, "r²SCAN": {"lowest_site": {"film's_bonds_changed": {"broken": {"Si–O": 1}}, "neighbours_Å": "O 1.92, O 2.09, Si 2.18, O 2.59", "guest's_Bader_charge_e": -0.15, "cell's_moment_μB": 1.0, "guest's_Hirshfeld_moment_μB": 0.84, "highest_filled_level": {"over_the_film's_valence_edge_eV": 2.75, "share_on_the_guest": 0.62}, "lowest_empty_level": {"over_the_film's_valence_edge_eV": 4.11, "share_on_the_guest": 0.77}, "film's_strain_energy_eV": 5.12, "atoms_within_3.6_Å_of_the_guest_xyz": "O 0.41 0.42 1.83; O -0.56 0.02 -2.01; Si 2.06 -0.05 -0.69; O -2.46 -0.75 -0.28; Si -2.05 -0.71 -1.82; Si 0.17 1.97 2.14; O 2.03 0.03 -2.36; O 2.90 1.28 -0.24; O 2.82 -1.47 -0.43; Si 0.68 -0.20 -3.16; O 0.89 3.05 1.14; O -2.53 -0.44 2.20; O -0.70 3.27 -0.92; O -1.45 2.32 2.22"}, "highest_top": {"distance_from_the_lowest_site_Å": 9.2, "film's_bonds_changed_since_then": {"made": {"Si–O": 1}}, "neighbours_Å": "O 2.16, O 2.23, Si 2.37, O 2.50", "guest's_Bader_charge_e": 0.01, "cell's_moment_μB": 1.0, "guest's_Hirshfeld_moment_μB": 0.95, "highest_filled_level": {"over_the_film's_valence_edge_eV": 2.99, "share_on_the_guest": 0.78}, "lowest_empty_level": {"over_the_film's_valence_edge_eV": 3.95, "share_on_the_guest": 0.84}, "film's_strain_energy_eV": 2.37, "atoms_within_3.6_Å_of_the_guest_xyz": "O -2.13 0.33 -0.11; O 1.83 -0.67 -1.08; Si 0.91 0.98 1.96; O -0.52 -1.40 -2.01; O 2.02 -0.33 1.96; O 1.63 2.16 0.93; Si 1.00 -1.09 -2.47; O -0.58 0.72 2.78; Si -2.81 -1.07 0.55; O -2.20 -1.25 2.03; O -2.46 -2.28 -0.48; Si -1.32 -2.76 -1.56; Si -2.97 1.24 -1.23"}, "hops": [{"top_eV": 1.68, "neighbours_at_the_top_Å": "O 2.12, O 2.13, Si 2.37", "next_site_eV": 1.32, "neighbours_there_Å": "O 2.15, O 2.25, Si 2.34, O 2.43", "guest_moves_Å": 1.3, "film's_largest_move_Å": 1.0, "lesser_sites_passed": 1}, {"top_eV": 1.83, "neighbours_at_the_top_Å": "O 2.06, O 2.34, Si 2.42", "next_site_eV": 1.19, "neighbours_there_Å": "O 2.06, O 2.09, Si 2.41", "guest_moves_Å": 2.0, "film's_largest_move_Å": 0.5}, {"top_eV": 1.87, "neighbours_at_the_top_Å": "O 2.13, O 2.19, O 2.33, Si 2.54", "next_site_eV": 0.23, "neighbours_there_Å": "O 1.89, O 2.09, Si 2.20", "guest_moves_Å": 2.8, "film's_largest_move_Å": 0.7, "lesser_sites_passed": 1}, {"top_eV": 1.36, "top_is": "the highest point of a pull or a band, as no saddle converged", "neighbours_at_the_top_Å": "O 2.11, Si 2.23, O 2.39, O 2.46", "next_site_eV": 1.17, "neighbours_there_Å": "O 2.18, O 2.25, Si 2.41, O 2.49", "guest_moves_Å": 1.4, "film's_largest_move_Å": 0.8}, {"top_eV": 1.78, "neighbours_at_the_top_Å": "O 2.03, O 2.50, Si 2.91", "next_site_eV": 0.64, "neighbours_there_Å": "O 2.02, O 2.17, Si 2.26", "guest_moves_Å": 1.4, "film's_largest_move_Å": 0.7}, {"top_eV": 2.06, "neighbours_at_the_top_Å": "O 2.16, O 2.23, Si 2.37, O 2.50", "next_site_eV": 1.54, "neighbours_there_Å": "O 2.07, O 2.18, O 2.32, Si 2.39", "guest_moves_Å": 2.3, "film's_largest_move_Å": 0.5, "lesser_sites_passed": 1}], "film's_bonds_changed_at_the_end": {"made": {"Si–O": 1}}, "lasting_change_in_the_film_eV": 0.0}}}, "run_times": ["further relaxations at one charge, in r²SCAN at the searches' cutoff, in our DFT code, 2 runs (121 atoms): 138 to 152 s each on one H100.", "a stretch of the search for hops, in r²SCAN at the searches' cutoff, in our DFT code, 3 runs (121 atoms): 1,013 to 3,574 s each on one H100.", "searches for saddles and their ends with a learned potential, and not DFT, 2 runs (121 atoms): 217 to 377 s each on one shared H100.", "saddles from proposed paths, in r²SCAN at the searches' cutoff, in our DFT code (121 atoms): 637 s on one H100.", "bands that could complete a lower chain, in r²SCAN at the searches' cutoff, in our DFT code, 2 runs (121 atoms): 86 to 270 s each on one H100.", "single points in r²SCAN, with the search for lower states, in our DFT code, 6 runs (120 to 121 atoms): 298 to 566 s each on 8 vCPUs (AMD EPYC 9755).", "single points in r²SCAN, then r²SCAN+rVV10, then PBEsol, with the search for lower states, in our DFT code, 5 runs (121 atoms): 165 to 355 s each on 8 vCPUs (AMD EPYC 9755).", "single points in HSE06, then DD-PBE0, with the search for lower states, in our DFT code, 5 runs (121 atoms): 30 to 55 s each on one H100.", "relaxations of the film with the guest taken out, in r²SCAN at the searches' cutoff, in our DFT code, 2 runs (120 atoms): 162 to 172 s each on 4 vCPUs (AMD EPYC 9755)."]}